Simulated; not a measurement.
{"formula": "Na4CaSi2Te6", "space_group": "C2", "property": "electric field gradients and quadrupole couplings", "method": {"name": "r²SCAN+rVV10", "program": "dft", "known_error": "In our tests on 74 crystals, 83 quadrupole couplings of various elements lay typically 10% from the measured ones, and within 25% four times in five, though small ones can be far off."}, "notes": ["The gradients are for atoms at rest. Vzz is the tensor's principal value of largest size. A coupling is the size of eQVzz/h, for the isotope's tabulated quadrupole moment Q (Stone, IAEA, INDC(NDS)-0833, 2021). A site's number counts its element's sites in the structure's order.", "Spin–orbit coupling is left out, which can move the gradients at and beside Te. In our tests it moved some heavy elements' by next to nothing, and Bi's in Bi₂Se₃ by over half.", "The remaining notes are on the crystal's structure and ground state.", "The gap in r²SCAN+rVV10 is typically 20 to 30% too narrow, by our tests.", "With spin–orbit coupling a gap in r²SCAN+rVV10 is usually too narrow, so it needn't be nearer the real one than the gap without."], "values": {"sites": {"Na1": {"Vzz_1e21_V_per_m2": -0.23, "asymmetry": 0.56, "Vzz_axis": "towards a neighbouring Te", "isotope": "23Na", "quadrupole_coupling_size_MHz": 0.576, "highest_NQR_line_MHz": 0.303}, "Na2": {"Vzz_1e21_V_per_m2": 0.77, "asymmetry": 0.05, "Vzz_axis": "towards a neighbouring Te", "isotope": "23Na", "quadrupole_coupling_size_MHz": 1.95, "highest_NQR_line_MHz": 0.974}, "Na3": {"Vzz_1e21_V_per_m2": -0.61, "asymmetry": 0.08, "Vzz_axis": "towards a neighbouring Te", "isotope": "23Na", "quadrupole_coupling_size_MHz": 1.54, "highest_NQR_line_MHz": 0.772}, "Na4": {"Vzz_1e21_V_per_m2": -0.038, "asymmetry": 0.68, "Vzz_axis": "at 47° to its shortest bond (to Te)", "isotope": "23Na", "quadrupole_coupling_size_MHz": 0.095, "highest_NQR_line_MHz": 0.051}, "Ca": {"Vzz_1e21_V_per_m2": -0.32, "asymmetry": 0.09, "isotope": "43Ca", "quadrupole_coupling_size_MHz": 0.319, "highest_NQR_line_MHz": 0.068}, "Si": {"Vzz_1e21_V_per_m2": -2.76, "asymmetry": 0.07}, "Te1": {"Vzz_1e21_V_per_m2": 46.0, "asymmetry": 0.14}, "Te2": {"Vzz_1e21_V_per_m2": 46.6, "asymmetry": 0.11}, "Te3": {"Vzz_1e21_V_per_m2": 46.4, "asymmetry": 0.12}}}, "structure": {"cell": {"a": 7.537, "b": 13.039, "c": 8.341, "beta": 107.5}, "sites": [["Na", "2a", 0, 0, 0], ["Na", "2a", 0, 0.3266, 0], ["Na", "2a", 0, 0.6615, 0], ["Na", "2b", 0, 0.1628, 0.5], ["Ca", "2b", 0, 0.4954, 0.5], ["Si", "4c", 0.0484, 0.8295, 0.6473], ["Te", "4c", 0.2343, 0.6684, 0.7419], ["Te", "4c", 0.2375, 0.8326, 0.2577], ["Te", "4c", 0.2444, 0.9868, 0.7426]], "relaxed_in": "r²SCAN+rVV10", "starting_structure": "a guess, made by putting other elements into another crystal's structure, and relaxing or resizing it with learned potentials"}, "ground_state": {"method": "r²SCAN+rVV10", "program": "dft", "energy_above_hull_meV_per_atom": 0, "magnetic_order": "none"}, "run_times": {"this_property": ["r²SCAN+rVV10 single point with electric field gradients (13 atoms, 100 k-points): 12 s on 16 vCPUs (AMD EPYC)."]}}